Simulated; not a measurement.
{"formula": "Ca7Mg2N6", "space_group": "C2/m", "property": "band gap under pressure", "method": {"name": "r²SCAN, from cells of slightly less and more volume with the shape and atoms relaxed, at 0 K", "program": "dft", "known_error": "In our tests of r²SCAN on nine mostly stiff crystals without moments, the gap's dE/d ln V was on average 1.0 eV from the measured one and its dE/dP 7 meV per GPa, though a soft crystal's error per GPa can be many times that."}, "notes": ["The remaining notes are on the crystal's structure and ground state.", "The gap in r²SCAN is typically 20 to 30% too narrow, by our tests."], "values": {"gap_slope_with_pressure_meV_per_GPa": 37.5, "gap_slope_with_log_volume_eV": -2.99, "least_direct_gap_slope_with_log_volume_eV": -2.68, "hydrostatic_bulk_modulus_GPa": 79.7}, "structure": {"cell": {"a": 6.076, "b": 12.546, "c": 6.393, "beta": 94.23}, "sites": [["Ca", "2a", 0, 0, 0], ["Ca", "4h", 0, 0.123, 0.5], ["Ca", "8j", 0.1515, 0.328, 0.8261], ["Mg", "4i", 0.3786, 0, 0.6721], ["N", "4i", 0.2568, 0, 0.3416], ["N", "8j", 0.2412, 0.3554, 0.1966]], "relaxed_in": "r²SCAN", "starting_structure": "a calculated one from the Alexandria database"}, "ground_state": {"method": "r²SCAN", "program": "dft", "energy_above_hull_meV_per_atom": 81, "band_gap_eV": 1.65, "magnetic_order": "none"}, "notes_on_the_results": {"notes": ["With 2% less and more volume (steps of 0.02 in ln V), and the shape and atoms relaxed, the pressure changes by +1.65 and −1.53 GPa, which is a bulk modulus of 79.7 GPa. Each 1% of volume changes a by 0.44%, b by 0.28% and c by 0.29%, and the angles too.", "The r²SCAN gap changes by +59 meV when squeezed and by −60 meV when stretched, so dE/d ln V is −2.99 eV and dE/dP is 37.5 meV per GPa.", "The least direct gap changes by +53 meV when squeezed and by −54 meV when stretched, so its dE/d ln V is −2.68 eV and its dE/dP is 33.7 meV per GPa."]}, "run_times": {"this_property": ["r²SCAN relaxation in a fixed cell, 7 runs (15 atoms, 160 k-points): from 11 s (1 step) to 24 s (3 steps) on 16 vCPUs, summing to 1.8 min.", "r²SCAN single point with band energies, 3 runs (15 atoms, bands at 60 k-points): from 7 s to 8 s (both of those: 36 k-points) on 16 vCPUs, summing to 23 s.", "Together these used 35 vCPU-minutes."]}}